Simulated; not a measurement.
{"material": "P4/mmm CoPt(101) on P6/mmm TaB₂(0001)", "family": "joints between two conductors", "design": {"substrate": "TaB2", "film": "CoPt", "fit": 1}, "method": "One abrupt interface between two stoichiometric slabs in vacuum, at 0 K, with the film strained to the substrate. Indices are on the axes of each space group's standard setting. Each crystal was relaxed beforehand in r²SCAN+rVV10 in VASP. The learned potential PET-MAD ranked its faces and endings, and with D3 chose the arrangement, and but for magnetic metals and some other magnets set the film's thinning and inner displacements and each slab's far face, which DFT holds as they are. r²SCAN+rVV10 in our DFT code (PAW, 480 eV, dipole correction) relaxed up to 6 Å on each side of the interface, and the same atoms of each slab alone, for up to three pairs of endings. The values are those of the pair with the highest work of separation less the cost of its two cuts, which is the potential's less what the bare slabs gain in DFT.", "check_against_measurements": {"summary": "The works were compared with published values for 30 pairs. The 6 pairs of solid elements, whose values rest on estimated surface energies, were 0.27 J/m² off (root mean square), but the 24 of a metal on a carbide, nitride or boride, mostly measured as liquid drops and then raised by 28% (the median by which the solid metals' calculated surface energies exceed their liquids' measured surface tensions), were 1.3 J/m² too high on average, and their differences hardly beat predicting none (1.15 against 1.26 J/m²). The work functions of 41 faces, nearly all of elements, were 0.31 eV off, and 0.11 eV too low on average. Works between other compounds, and the distance, are unchecked. About a fifth of the library was added after this comparison: most of its magnets, ordered alloys and semimetals, every crystal of over 24 atoms, and those with Pr, Nd or a noble gas.", "properties": {"work of separation": {"bar": "missed, with an error in a change of 1.18 J/m², against a bar of 0.45 and 1.44 for predicting no change", "least_change_taken_as_resolved": "1.45 J/m²"}, "contact potential": {"bar": "missed, with an error in a change of 0.41 eV, against a bar of 0.30 and 0.82 for predicting no change", "least_change_taken_as_resolved": "0.45 eV"}}}, "warnings": ["Nothing tests how far the two crystals would react in time, or whether this interface could be grown. Other faces, endings or oxygen contents can give very different values."], "substrate": {"formula": "TaB2", "space_group": "P6/mmm", "lattice_lengths_A": [3.082, 3.082, 3.31], "face": "(0001)", "cells_in_the_ending": 1, "outer_planes_before_relaxing": "Ta, B₂ at 1.7 Å", "on_the_relaxed_bare_face": "each element's outermost atom lies at a depth of 0.0 Å for Ta and 1.5 Å for B", "bare_work_function_eV": 4.91}, "film": {"formula": "CoPt", "space_group": "P4/mmm", "lattice_lengths_A": [2.672, 2.672, 3.711], "face": "(101)", "cells_in_the_ending": 1, "outer_planes_before_relaxing": "CoPt, CoPt at 2.2 Å", "on_the_relaxed_bare_face": "each element's outermost atom lies at a depth of 0.0 Å for Pt and 0.1 Å for Co", "note": "The lattice lengths are the unstrained crystal's, and the bare levels the strained film's.", "bare_work_function_eV": 5.1}, "fit": "2 cells of CoPt(101) on 3 of TaB₂(0001), with [11-1] along [1-100], in 24.7 Å² and 60 atoms; the film is strained by +1.1% and −0.1% in the plane and −0.5% along its normal", "values": {"work_of_separation_J_per_m2": 5.27, "shortest_distance_across_A": 2.44, "contact_potential_eV": 0.19}, "standard_errors": {}, "definitions": {"work_of_separation_J_per_m2": "The energy to part the interface into two relaxed slabs, with the film still strained.", "shortest_distance_across_A": "The shortest distance between an atom of the substrate and one of the film.", "contact_potential_eV": "The film's work function less the substrate's, on the bare faces that join."}, "search": ["the learned potential PET-MAD, with D3's dispersion, relaxed 32 placings of 2 pairs of endings, and has a work of separation of 5.82 J/m² for this one", "TaB₂ ends, before relaxing and in one cell of its face, in Ta, B₂ at 1.7 Å", "CoPt ends, before relaxing and in one cell of its face, in CoPt, CoPt at 2.2 Å", "CoPt's (101) is (111) on the fcc-like axes that are often used for it", "the potential has no spin, and was given Ni in place of Co", "in the search, ferromagnetic CoPt kept its bulk's structure throughout"], "other_endings": [], "bonding": "shortest distance across 2.44 Å (Co–Ta, the film's atom first); contacts within 1.17 times their covalent radii and 0.7 Å of both atoms' shortest: Co–Ta 12.2 per nm² at 2.44–2.78 Å, Pt–Ta 16.2 per nm² at 2.65–2.72 Å", "structure": {"cell_A": [[0.0, 5.338, 0.0], [-4.623, -2.669, 0.0], [0.0, 0.0, 38.4]], "symbols": "B B Ta B B Ta B B Ta B B Ta B B Ta B B Ta B B Ta B B Ta B B Ta B B Ta B B Ta B B Ta Co Pt Co Pt Co Pt Co Pt Co Pt Co Pt Co Pt Co Pt Co Pt Co Pt Co Pt Co Pt", "substrate_atoms": 36, "positions_from_the_learned_potential_A": [[-3.08, 1.78, 6.98], [-1.54, 0.89, 6.98], [-3.08, -0.0, 8.61], [-3.08, 1.78, 10.25], [-1.54, 0.89, 10.25], [-3.08, -0.0, 11.89], [-3.08, 1.78, 13.55], [-1.54, 0.89, 13.55], [-3.08, -0.0, 15.2], [-3.08, 1.78, 16.83], [-1.54, 0.89, 16.83], [-3.07, 0.02, 18.41], [-4.62, -0.89, 6.98], [-3.08, 3.56, 6.98], [-4.62, 2.67, 8.61], [-0.0, 1.78, 10.25], [-3.08, -1.78, 10.25], [0.0, 0.0, 11.89], [0.0, 1.78, 13.55], [-3.08, -1.78, 13.55], [-4.62, -2.67, 15.2], [-4.62, -0.89, 16.84], [-3.08, -1.77, 16.84], [-0.01, 5.32, 18.39], [-1.54, 4.45, 6.98], [-4.62, 0.89, 6.98], [-1.54, 2.67, 8.61], [-1.54, 4.45, 10.25], [-0.0, 3.56, 10.25], [-1.54, 2.67, 11.89], [-1.54, 4.45, 13.55], [0.0, 3.56, 13.55], [-1.54, 2.67, 15.2], [-1.54, 4.45, 16.83], [-0.0, 3.55, 16.83], [-1.54, 2.67, 18.42], [-1.55, 2.66, 31.42], [-3.86, 1.33, 31.42], [-0.76, 4.03, 29.26], [-0.76, 1.36, 29.26], [-4.6, -2.61, 27.1], [-4.6, 0.06, 27.1], [-1.5, 2.76, 24.95], [-3.81, 1.43, 24.95], [-0.71, 4.13, 22.79], [-0.71, 1.46, 22.79], [-2.23, 1.49, 20.63], [-4.54, 0.16, 20.63], [-3.86, -1.34, 31.42], [-1.55, -0.0, 31.42], [-3.08, 0.03, 29.26], [-3.08, 2.7, 29.26], [-2.29, 1.39, 27.1], [-2.29, -1.27, 27.1], [-3.81, -1.24, 24.95], [-1.5, 0.09, 24.95], [-3.02, 0.12, 22.79], [-3.02, 2.79, 22.79], [-4.54, -2.51, 20.63], [-2.23, -1.18, 20.63]], "relaxed_positions_A": [[-3.08, 1.78, 6.98], [-1.54, 0.89, 6.98], [-3.08, -0.0, 8.61], [-3.08, 1.78, 10.25], [-1.54, 0.89, 10.25], [-3.08, 0.0, 11.89], [-3.08, 1.78, 13.55], [-1.54, 0.89, 13.55], [-3.08, -0.0, 15.19], [-3.09, 1.78, 16.83], [-1.53, 0.88, 16.83], [-3.07, 0.03, 18.38], [-4.62, -0.89, 6.98], [-3.08, 3.56, 6.98], [-4.62, 2.67, 8.61], [-0.0, 1.78, 10.25], [-3.08, -1.78, 10.25], [0.0, 0.0, 11.89], [0.0, 1.78, 13.55], [-3.08, -1.78, 13.55], [-4.62, -2.67, 15.17], [-4.62, -0.9, 16.86], [-3.09, -1.78, 16.86], [-0.02, 5.31, 18.47], [-1.54, 4.45, 6.98], [-4.62, 0.89, 6.98], [-1.54, 2.67, 8.61], [-1.54, 4.45, 10.25], [-0.0, 3.56, 10.25], [-1.54, 2.67, 11.89], [-1.54, 4.45, 13.55], [0.0, 3.56, 13.55], [-1.54, 2.67, 15.19], [-1.54, 4.44, 16.84], [-0.01, 3.56, 16.84], [-1.55, 2.65, 18.39], [-1.53, 2.7, 31.47], [-3.84, 1.37, 31.47], [-0.74, 4.07, 29.32], [-0.74, 1.4, 29.32], [-4.58, -2.57, 27.16], [-4.58, 0.1, 27.16], [-1.49, 2.78, 25.04], [-3.8, 1.45, 24.99], [-0.7, 4.16, 22.83], [-0.68, 1.53, 22.87], [-2.25, 1.44, 20.63], [-4.56, 0.15, 20.58], [-3.84, -1.3, 31.47], [-1.53, 0.03, 31.47], [-3.05, 0.06, 29.32], [-3.05, 2.73, 29.32], [-2.26, 1.43, 27.16], [-2.26, -1.24, 27.16], [-3.8, -1.22, 25.01], [-1.49, 0.11, 24.99], [-3.0, 0.15, 22.84], [-2.98, 2.85, 22.86], [-4.58, -2.56, 20.91], [-2.23, -1.22, 20.58]], "largest_force_eV_per_A": 0.051}, "run_times": ["structure search with the learned potential PET-MAD and D3 (60 atoms): 71 s on 16 vCPUs (Intel Xeon).", "r²SCAN+rVV10 relaxation of a slab in our DFT code, 3 runs (24 to 60 atoms): 46 to 980 s each on 16 vCPUs (AMD EPYC).", "r²SCAN+rVV10 single point of a slab in our DFT code, 3 runs (24 to 60 atoms): 23 to 752 s each on 16 vCPUs (AMD EPYC)."]}